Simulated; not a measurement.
{"formula": "NaBe4SbO7", "space_group": "P6_3mc", "property": "effective masses", "method": {"name": "r²SCAN without spin–orbit coupling or phonons, as the bare bands' conductivity masses, averaged over each edge's carriers at 300 K", "program": "The DFT code and BoltzTraP2 26.3.1", "known_error": "We have no test on bands as narrow as its holes', whose masses depend strongly on the functional, and whose real carriers often hop as small polarons, while in our tests the electrons' masses of 12 semiconductors were 8% off HSE06's."}, "notes": ["A carrier's mass is the harmonic mean over directions.", "The distance to the next band is the least at one k-point, among the states within 0.1 eV of the edge.", "The remaining notes are on the crystal's structure and ground state.", "The gap in r²SCAN is typically 20 to 30% too narrow, by our tests."], "values": {"electron_mass_mₑ": 0.61, "electron_masses_by_direction_mₑ": {"in the ab plane": 0.48, "along c": 1.2}, "electron_density_of_states_mass_mₑ": 0.64, "effective_density_of_conduction_states_at_300_K_per_cm3": 1.3e+19, "conduction_bottom_at": "Γ", "distance_to_the_next_conduction_band_eV": 0.06, "hole_mass_mₑ": 4.8, "hole_masses_by_direction_mₑ": {"in the ab plane": 9.3, "along c": 2.5}, "hole_density_of_states_mass_mₑ": 7.1, "effective_density_of_valence_states_at_300_K_per_cm3": 4.8e+20, "valence_top_at": "Γ", "distance_to_the_next_valence_band_eV": 0.01}, "structure": {"cell": {"a": 5.434, "c": 8.86}, "sites": [["Na", "2b", "1/3", "2/3", 0], ["Be", "2a", 0, 0, 0.0646], ["Be", "6c", 0.1657, 0.8343, 0.3125], ["Sb", "2b", "1/3", "2/3", 0.6254], ["O", "2a", 0, 0, 0.2504], ["O", "6c", 0.1614, 0.8386, 0.4972], ["O", "6c", 0.4954, 0.5046, 0.2544]], "relaxed_in": "r²SCAN", "starting_structure": "a measured one from the Crystallography Open Database"}, "ground_state": {"method": "r²SCAN", "program": "dft", "energy_above_hull_meV_per_atom": 0, "magnetic_order": "none"}, "run_times": {"this_property": ["r²SCAN single point with band energies (26 atoms, 75 k-points, bands at 30 k-points): 22 s on 4 vCPUs (AMD EPYC).", "r²SCAN single point with band energies, 4 runs (26 atoms, 75 k-points): from 17 s (bands at 193 k-points) to 45 s (bands at 174 k-points) on 16 vCPUs, summing to 2.0 min.", "BoltzTraP2, band interpolation and Boltzmann transport (26 atoms, 8 bands, 365 irreducible k-points): 10 s on 4 vCPUs (AMD EPYC).", "Together these used 35 vCPU-minutes."]}}